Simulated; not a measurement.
{"film": "amorphous In–Al oxide (In:Al = 2:1)", "defect": "an oxygen vacancy", "series": "Oxygen vacancies in amorphous In–Al oxide (In:Al = 2:1), from site to site", "method": "Plane-wave PAW DFT in our DFT code, at the one k-point (¼, ¼, ¼) and at the film's own fixed lattice. r²SCAN found the structures, with the middle of a smooth cutoff at 330 eV in the searches and then at 540 eV. HSE06, DD-PBE0 and HISS are single points at those structures, at 510 eV. DD-PBE0 has 1/ε∞ = 0.284 of exact exchange, by the film's calculated ε∞, and HISS is a double range-separated hybrid. An even number of electrons was relaxed without spin, and then tested for a lower magnetic state in r²SCAN, but in the hybrids only at saddles with a narrow gap. \"HSE06, relaxed\" is no single point, but has each structure converged again in HSE06. At each charge DFT relaxed starting structures about the site, and for a full shell that stayed there a learned potential proposed more. The lowest form at the site was taken, which needn't be the lowest in the cell. Where hops were searched, it then settled, step by step, into any lower minimum that it reaches with its electrons kept, either over less than 0.2 eV or, if that minimum is no hop away, by a way no higher than its lowest hop. Values are for the settled form unless they say otherwise. A vacancy lies at that O site of the perfect film which is left over when all O are matched to those by the least movement, so it can move while trapped electrons stay on some of the same metals. An ionised one often settles at another site, and its main level then includes that move. Annealing, which wasn't done, would let an ionised one find lower sites and the glass close up further about it, and so raise its levels. Where no other start held two electrons, some moved metals or an O by 1 to 3 Å to make room for them, and how fast such a form arises is unknown. A formation energy has the Fermi level at the conduction edge, counts O from ½O₂ and H from ½H₂ at rest, and has Kumagai and Oba's correction for a charge's images. A level (q/q′) is the Fermi level at which those charges tie. Levels are counted from the same method's conduction edge in the perfect cell, with its atoms at rest, so a negative one is in the gap and a positive one in the band. That edge is at Γ, from a 2×2×2 mesh. Electrons that spread over more than a quarter of the atoms are the band's, and give no value. Atoms' shares and charges, lengths and harmonic wavenumbers are r²SCAN's. A free energy adds the ideal gas and three modes for each atom that comes or goes, and no other change in the film's vibrations or edges. To see whether the glass itself had relaxed, each full shell's form was undone, with any missing O put back in the best of up to 25 holes. A form one hop away wasn't, and may include such a gain. It's the end of one of the lowest few hops, and others may end lower. A metal counts as bonded to O and to H within 2.65 and 2.45 Å for In and 2.35 and 2.2 Å for Al. A bond to O is broken or made if it passes that by 0.15 Å on both sides. Coordinates are in Å from the O, the vacant site, the H or the middle of two H.", "film's_making": "The film is modelled by 6 cubic and periodic cells of 150 atoms, with no surface and no hydrogen of their own. They're fully oxidised (In at +3, Al at +3), so no cation dopes them, and they have no carriers. A learned potential cooled each from a melt, at 30 K/ps from 1,900 to 700 K, at no pressure. Its cations began mixed at random, and cells so small can't show whether they would separate. r²SCAN relaxed the cells to zero pressure, though a cube keeps a shear stress, mostly of 1 to 2 GPa, and aged them: it put a vacancy (neutral, and +2) or a proton at each O, or a hydride beside each metal atom, relaxed, undid that and relaxed again, and kept forms that were over 0.04 eV lower with no O–O or metal–metal bond. A wider search can still find lower ones. A sputtered or ALD film isn't made so, and its structure may differ.", "known_errors": "A random sample of defects was repeated, across some tens of amorphous oxides of In or Sn with various other cations. At the same structures, 34 r²SCAN levels differed in VASP by 0.03 eV, and 70 formation energies by 0.05 (root mean squares; 2 and 4% of the gap). From each method's conduction edge, 136 levels lay on average 0.53 eV higher in r²SCAN than in the RPA with G₀W₀'s edge, and 0.38 higher in HSE06 (20 and 14% of G₀W₀'s gap). DD-PBE0's and HISS's differed from the RPA's by 2 and 4% of it (root mean squares), though their gaps are 19 and 23% wider. None of those was a one-electron level, or that of a hydroxyl's own search. The following tests are of the same methods in amorphous In–Ga–Zn oxides, and not in this film. At 34 sites r²SCAN's search was repeated with twice the effort and another seed. Of their 60 forms, 49 kept their energy within 0.05 eV. Seven came out lower, by up to 0.4 eV (about 30% of r²SCAN's gap), and four higher, by up to 0.75. Forms in five compositions were relaxed again in cells eight times as large, in r²SCAN at the lower cutoff and with no new search. Some bare vacancies then gave their electrons to the band, and fell by 0.4 to 1.5 eV (30% of r²SCAN's gap or more), so the small cell can hold forms that a film wouldn't. They were all three neutral ones whose filled level lay within 0.3 eV of the conduction edge, three of 13 from there to 0.7, and seven of nine at +1 within 0.6, but none of 13 deeper forms. With electrons kept at the defect, 39 levels moved by 0.05 eV (root mean square; 4% of that gap), and 81 formation energies by 0.06, but 20 others, in which more than five atoms move over 0.5 Å, by 0.18 (15%). Where the ionised vacancy barely stays at its site, how far it settles depends on the search. ", "lab_check": "Nothing that this method gives for defects in this film has been checked against measurements. Against six measured amorphous oxides with Sn or Mg, HSE06's gaps were on average 31% too narrow, and HISS's and DD-PBE0's 12 and 15% off (root mean squares). What follows is of the same method in oxides of In, Ga and Zn alone. We found no measured thermodynamic level or formation energy of this defect in an amorphous film, so those and their trends with composition are unchecked. In crystalline ZnO, each method makes the vacancy deep, with no stable +1 charge, as is observed. Its filled level's depth there was 32% (1.0 eV) less than its absorption peak's energy in HSE06, which misses our bar of 0.8 eV, and 9 to 11% less in DD-PBE0 and HISS. With no bar set, 53 neutral vacancies' filled levels in amorphous InGaZnO₄ were compared with the mean optical depths of states in two sorts of transistor, which were put down to vacancies only by comparison with DFT. On average HSE06's were 17 and 31% too shallow, DD-PBE0's 36 and 13% too deep, and HISS's within 15%. HSE06's gap of amorphous InGaZnO₄ is 21% under measured ones, and DD-PBE0's and HISS's are 8 to 9% over.", "cell": {"atoms": "In40 Al20 O90", "side_Å": 12.34, "film's_density_g/cm³": 5.73}, "site": "cell 6, site 135 (In3Al), an O that was chosen at random, apart from its cell's others", "that_O_in_the_perfect_film": {"its_metals_(and_how_many_O_each_has)": "Al at 1.91 Å (5 O), In at 2.13 Å (5 O), In at 2.24 Å (5 O), In at 2.34 Å (6 O)", "Bader_charge_e": -1.41, "electron's_potential_energy_over_the_mean_at_O_eV": -0.06, "atoms_within_3.5_Å_xyz": "O 0.00 0.00 0.00; Al 1.53 -1.12 -0.17; In -0.53 1.25 -1.64; In -1.02 0.93 1.76; In -1.36 -1.89 0.20; O 0.64 -2.55 0.55; O -2.54 -0.36 0.88; O 2.72 0.20 -0.23; O 1.49 -1.31 -1.95; O -1.03 -1.95 -1.93; O 0.54 2.42 1.77; O -2.18 2.06 -0.49; O -0.52 -0.68 3.11; In 2.53 1.93 0.82; O 1.30 1.56 -2.69"}, "cell's_gap_eV": {"r²SCAN": 1.68, "HSE06": 2.71, "DD-PBE0": 3.74, "HISS": 3.68, "HSE06, relaxed": 2.76}, "calculated_static_permittivity_in_the_correction": 13.7, "charges": [{"charge": "+2", "starting_structures": "28, of which 4 went to another place or bonding", "has_settled_at_another_O_site": {"its_metals_(and_how_many_O_each_has)": "In at 2.04 Å (5 O), In at 2.06 Å (6 O), In at 2.22 Å (6 O)", "Bader_charge_e": -1.27, "electron's_potential_energy_over_the_mean_at_O_eV": 0.45}, "from_the_chosen_site_Å": 4.41, "film's_change": {"furthest_move": "O by 3.70 Å", "move_over_0.5_Å": "5 O, 1 In and 1 Al", "bonds_broken": "6 In–O and 1 Al–O", "bonds_made": "6 In–O and 2 Al–O"}, "atoms_within_3.5_Å_xyz": "O -1.42 -0.66 -0.40; O 1.20 -0.03 -1.22; In -0.16 -1.76 0.96; In -1.67 1.21 0.45; In -0.67 -0.02 -2.31; O -0.63 2.02 -1.55; O -0.72 1.17 2.31; Al 2.54 -1.14 -0.92; In 1.71 1.99 -1.53; O 2.48 -1.89 0.64; O -1.85 -1.49 2.24; O 0.32 -3.40 -0.13; O 0.68 -1.74 2.88", "formation_energy_eV": {"r²SCAN": 2.15, "HSE06": 2.23, "DD-PBE0": 3.13, "HISS": 3.23, "HSE06, relaxed": 2.33}, "of_which_the_images'_correction_in_r²SCAN_eV": 0.32, "formation_energy_at_the_chosen_site,_before_it_settles_eV": {"r²SCAN": 4.11, "HSE06": 4.05, "DD-PBE0": 4.93, "HISS": 4.94, "HSE06, relaxed": 4.02}}, {"charge": "+1", "starting_structures": "4", "trapped_electrons": {"of_the_highest_filled_level": "In with 4 O has 36% (and gains 0.47 e)"}, "film's_change": {"furthest_move": "In by 1.06 Å", "move_over_0.5_Å": "1 In and 6 O", "bonds_broken": "4 In–O", "bonds_made": "6 In–O"}, "trapped_electrons'_Kohn–Sham_level_eV": {"r²SCAN": -0.54, "HSE06": -0.98, "DD-PBE0": -1.88, "HISS": -1.48, "HSE06, relaxed": -0.99}, "formation_energy_eV": {"r²SCAN": 3.92, "HSE06": 3.82, "DD-PBE0": 4.3, "HISS": 4.52, "HSE06, relaxed": 3.86}, "of_which_the_images'_correction_in_r²SCAN_eV": 0.13}, {"charge": "0", "starting_structures": "35", "trapped_electrons": {"of_the_highest_filled_level": "In with 4 O has 30% (and gains 0.79 e), In with 4 O has 8% (and gains 0.22 e)", "closest_of_those_metals": "In–In at 3.25 Å, against 3.45 in the perfect film"}, "film's_change": {"furthest_move": "In by 1.05 Å", "move_over_0.5_Å": "1 In and 5 O", "bonds_broken": "4 In–O", "bonds_made": "6 In–O"}, "atoms_within_3.5_Å_xyz": "In -0.49 1.06 -1.56; Al 1.85 -1.16 -0.24; In -0.96 1.08 1.66; O 0.62 -2.18 0.48; In -1.41 -1.92 0.13; O 2.44 0.48 -0.32; O -2.40 -0.34 0.90; O 1.55 -1.29 -1.99; O -1.02 -1.97 -2.00; O -0.25 -0.45 3.04; O -2.19 2.13 -0.47; O 0.55 2.66 1.81; O 1.26 1.57 -2.82", "trapped_electrons'_Kohn–Sham_level_eV": {"r²SCAN": -0.29, "HSE06": -0.7, "DD-PBE0": -1.54, "HISS": -1.04, "HSE06, relaxed": -0.84}, "formation_energy_eV": {"r²SCAN": 3.95, "HSE06": 3.69, "DD-PBE0": 3.77, "HISS": 4.15, "HSE06, relaxed": 3.69}}], "level_(+2/0)_from_the_conduction_edge_eV": {"r²SCAN": 0.9, "HSE06": 0.73, "DD-PBE0": 0.32, "HISS": 0.46, "HSE06, relaxed": 0.68}, "stable_charge_at_the_conduction_edge,_before_any_hop": {"r²SCAN": "+2", "HSE06": "+2", "DD-PBE0": "+2", "HISS": "+2", "HSE06, relaxed": "+2"}, "those_methods_agree_on_it": true, "levels_with_every_charge_at_the_chosen_site_eV": {"(+2/0)": {"r²SCAN": -0.08, "HSE06": -0.18, "DD-PBE0": -0.58, "HISS": -0.39, "HSE06, relaxed": -0.17}, "(+2/+1)": {"r²SCAN": -0.19, "HSE06": -0.23, "DD-PBE0": -0.63, "HISS": -0.43, "HSE06, relaxed": -0.16}, "(+1/0)": {"r²SCAN": 0.03, "HSE06": -0.14, "DD-PBE0": -0.54, "HISS": -0.36, "HSE06, relaxed": -0.18}}, "correlation_energy_U_there,_the_second_electron's_level_less_the_first's_eV": {"r²SCAN": 0.21, "HSE06": 0.09, "DD-PBE0": 0.09, "HISS": 0.07, "HSE06, relaxed": -0.02}, "notes": ["At charge +2, the film doesn't go back once the defect is undone, but in r²SCAN stays 0.16 eV over where it began.", "At charge +1, in r²SCAN, the highest filled level lies over the conduction edge or within 0.6 eV of it, so in a larger cell the band may take its electrons.", "At charge 0, in r²SCAN, the highest filled level lies over the conduction edge or within 0.3 eV of it, so in a larger cell the band may take its electrons."], "note_on_the_runs": "A run of rough relaxations has up to four, with the time of all and the steps of the longest.", "run_times": ["rough r²SCAN relaxations of a search, in our DFT code, 37 runs (149 to 150 atoms): 47 to 1,082 s each on 4 vCPUs (AMD EPYC, AMD EPYC 9755, Intel Xeon).", "relaxations with a learned potential, and not DFT, 2 runs (149 atoms): 7 to 8 s each on one shared H100.", "r²SCAN relaxation and single point, in our DFT code, 7 runs (149 to 150 atoms): 117 to 474 s each on 8 vCPUs (AMD EPYC, AMD EPYC 9755, Intel Xeon).", "single points in HSE06, DD-PBE0, HISS, with the search for lower states, in our DFT code, 5 runs (149 to 150 atoms): 37 to 108 s each on one H100.", "HSE06 relaxation and single point, in our DFT code, 5 runs (149 to 150 atoms): 21 to 35 s each on one H100.", "the molecule O₂ in each method, in our DFT code (2 atoms): 44 s on one H200.", "r²SCAN force constants by finite differences, in our DFT code (150 atoms): 165 s on 8 vCPUs (AMD EPYC 9755).", "single points in r²SCAN, HSE06, DD-PBE0, HISS, with the search for lower states, in our DFT code (150 atoms): 85 s on one H100.", "single points in HSE06, with the search for lower states, in our DFT code (150 atoms): 27 s on one H100."]}